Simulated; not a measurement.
{"formula": "MoS2", "space_group": "P-6m2", "property": "piezoelectric response", "method": {"name": "r²SCAN+rVV10, from the Berry phases and stresses of strained cells, the Born charges and the vibrations at Γ, at 0 K, with the response to a field in r²SCAN", "program": "dft", "known_error": "In our tests of r²SCAN on three crystals like wurtzite, d₃₃ was 2 to 20% from the measured one, and a soft crystal's coefficients, or those whose electrons' and atoms' parts largely cancel, can be much further off."}, "notes": ["The coefficients are the independent ones of one domain, in Voigt's notation, with x along a and y in the plane of a and b. e is for a held strain, and d for a free crystal. Both change sign in the inverted crystal.", "The remaining notes are on the crystal's structure and ground state.", "The gap in r²SCAN+rVV10 is typically 20 to 30% too narrow, by our tests."], "values": {"largest_longitudinal_e_C_per_m2": null, "largest_longitudinal_d_pC_per_N": null, "largest_shear_d_pC_per_N": null, "size_of_hydrostatic_d_pC_per_N": null, "largest_longitudinal_g_mV_m_per_N": null, "largest_thickness_coupling_k2_percent": null, "largest_shear_thickness_coupling_k2_percent": null, "largest_clamped_film_e31f_C_per_m2": null, "largest_harvesting_figure_GPa": null, "e_C_per_m2": null, "d_pC_per_N": null}, "structure": {"cell": {"a": 3.171, "c": 6.81}, "sites": [["Mo", "1a", 0, 0, 0], ["S", "2h", "1/3", "2/3", 0.2285]], "relaxed_in": "r²SCAN+rVV10", "starting_structure": "a calculated one from the Alexandria database"}, "ground_state": {"method": "r²SCAN+rVV10", "program": "dft", "energy_above_hull_meV_per_atom": 25, "magnetic_order": "none"}, "notes_on_the_results": {"notes": ["No reliable coefficients were found. With the atoms free, the lowest eigenvalue of the elastic constants, which counts a shear's constant twice, is −15.4 GPa, and still −11.8 GPa with the vibrations and strains stiffened by their likely error, so in this method the structure is mechanically unstable. The lowest eigenvalue belongs to the strain ε₄, with x along a and y in the plane of a and b. What the strained cells gave in r²SCAN+rVV10 follows. Those numbers are for a cell that is held in this shape, and don't count as results. Elastic constants, with the atoms free and no field: C₁₁ = 212, C₁₂ = 54.0, C₁₃ = 5.0, C₃₃ = 34.9 and C₄₄ = −7.7 GPa. Piezoelectric stress coefficient, with x along a and y in the plane of a and b: e₂₂ = −0.48 C/m².", "The remaining notes are on the crystal's structure and ground state.", "The crystal lies 25 meV per atom above another structure of this formula, a measured one (COD 1531960) in space group P6_3/mmc."]}, "run_times": {"this_property": ["r²SCAN+rVV10 finite-difference Γ-point phonons with their ground state (3 atoms, 324 k-points): 28 s on 4 vCPUs (Intel Xeon).", "r²SCAN DFPT permittivity and Born charges with their ground state (3 atoms, 324 k-points, further k-points of its own for the field's response): 11 s on 4 vCPUs (AMD EPYC).", "r²SCAN+rVV10 single point with Berry-phase polarisation, 5 runs (3 atoms, 605 k-points): 3 to 11 s each on 4 vCPUs (AMD EPYC), summing to 38 s.", "Together these used 5.1 vCPU-minutes."]}}